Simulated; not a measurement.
{"formula": "PbTe", "space_group": "Fm-3m", "property": "point defect", "of": {"defect": "Co on Pb's site"}, "method": {"name": "r²SCAN+rVV10 supercell at one k-point, searched from several starting structures in PBEsol, corrected for its size, and set against HSE06's band edges", "program": "VASP 6.6.1, with our DFT code for the band edges and the permittivity, and pydefect 0.10.1 for the correction", "known_error": "Twenty-nine levels of Ti to Cu, nearly all in tetrahedral semiconductors, were 0.2 eV from measured ones on average, but both in gaps of over 3.5 eV were 0.8 too high; formation energies were 0.5 eV off for Schottky and Frenkel pairs, nearly all in halides, and a like calculation of neutral oxygen vacancies was 0.8 eV off."}, "notes": ["Charges from +3 to −3 were calculated, in a supercell of 54 atoms whose images lie 13.8 Å apart. There, at one mean-value k-point, away from Γ, VASP relaxed 46 defect structures with PBEsol, and then, with r²SCAN+rVV10, the best at each charge that the defect held. A relaxation stops, often at its first step in the second functional, once it is predicted to gain under 4 meV more in the first or 8 meV in the second, and that gain is counted. One that runs out of steps may have up to 50 meV left. The size correction (after Kumagai and Oba) uses a static permittivity of over 200.", "Where Co has a partly filled d or f shell, its levels are less sure, since r²SCAN misplaces such a shell.", "The remaining notes are on the crystal's structure and ground state.", "The ground state's two gaps alone don't show whether spin–orbit coupling has inverted the bands.", "Without spin–orbit coupling, the gap in r²SCAN+rVV10 of a compound of Pb, Bi or Po can be far wider than the real one, as it is in PbTe and Bi₂Te₃.", "With spin–orbit coupling a gap in r²SCAN+rVV10 is usually too narrow, unless the bands are inverted, so it needn't be nearer the real one than the gap without."], "caution": "The crystal's structure or ground state is in some doubt; see the notes after the results.", "structure": {"cell": {"a": 6.491}, "sites": [["Pb", "4a", 0, 0, 0], ["Te", "4b", 0.5, 0.5, 0.5]], "relaxed_in": "r²SCAN+rVV10", "starting_structure": "a calculated one from the Materials Project"}, "values": {"host_band_gap_eV": 1.15, "stable_charges": [0, -1], "transition_levels": [{"charges": "0/-1", "above_valence_band_eV": 0.83, "below_conduction_band_eV": 0.32}], "formation_energy_with_fermi_level_at_valence_band_top_eV": {"+3": 2.07, "+2": 1.61, "+1": 1.53, "0": 1.1, "-1": 1.93, "-2": 3.22, "-3": 4.67}, "formation_energy_with_fermi_level_in_mid_gap_eV": 1.1, "growth_for_these_energies": {"favours_the_defect": "most", "chemical_potentials_from_elements_at_0_K_eV": {"Co": 0.0, "Pb": -0.69}, "in_equilibrium_with": ["elemental Co", "solid CoTe₂ from the Materials Project"]}, "unpaired_electrons": {"0": 3, "-1": 2}, "capture_of_a_carrier": {"charge_before": -1, "captures": "hole", "zero_phonon_line_eV": 0.83, "relaxation_energy_eV": 0.52, "mean_phonon_energy_meV": null, "huang_rhys_factor": null, "classical_barrier_to_nonradiative_capture_eV": null, "emission_peak_if_radiative_eV": null, "emission_width_at_300_K_eV": null}}, "ground_state": {"method": "r²SCAN+rVV10", "program": "our DFT code", "energy_above_hull_meV_per_atom": 0, "magnetic_order": "none"}, "notes_on_the_results": {"notes": ["Aligned by the mean electrostatic potential, HSE06's valence-band top lies 0.13 eV below r²SCAN+rVV10's, and its conduction-band bottom 0.01 eV above r²SCAN+rVV10's, whose gap is 1.02 eV with the supercell's settings. These values leave out spin–orbit coupling, which narrows the ground state's gap by 0.93 eV. Unless it is said below, a deep level stays put while those edges move, so its depth changes by that edge's shift.", "No positive state was found to be stable in the gap (though the crossing (+1/0) lies only 0.43 eV inside the valence band).", "At a charge of 0, with three unpaired electrons and 89% of the atoms' spin on one Co, it has 4 Te at 2.67 Å, where Pb had 6 Te at 3.25 Å (of which 2 Te are now 3.91 Å away), and lies 0.7 Å off the site. At a charge of −1, with two unpaired electrons and 96% of the atoms' spin on one Co, it has 4 Te at 2.64 to 2.83 Å and 3 Pb at 3.04 to 3.07 Å, where Pb had 6 Te at 3.25 Å (of which 3 Te are now 5.22 to 5.27 Å away), and lies 2.6 Å off the site.", "At a charge of −3 it or the atoms near it can rearrange, but the best such structure that was found misses being stable by 0.45 eV where it comes nearest: it has 4 Te at 2.56 to 2.80 Å and 3 Pb at 2.69 to 2.81 Å, where Pb had 6 Te at 3.25 Å (of which 3 Te are now 5.66 to 5.77 Å away), and lies 3.1 Å off the site.", "At a charge of −1 the defect can capture a hole from the valence-band top, which frees 0.83 eV. The atoms then rearrange, by 20.1 amu^½ Å in mass-weighted distance, and give 0.52 eV to phonons, so the emission peaks at 0.30 eV. Of that relaxation, 0.06 eV is the correction for the cell's size, mostly for the ions' polarisation beyond it. The motion and its forces are only those within the cell. An atom moves by 1.5 Å or more, so that distance is too long if a like site lies nearer. By the forces that set off that motion, the phonons' mean energy is 6 meV, and so the Huang–Rhys factor is 87. That makes the band 0.13 eV wide at half its height in the cold, and 0.39 eV at 300 K. The two states' parabolas cross 0.04 eV up, which is the classical barrier to capture without light. Any error in HSE06's gap passes into these energies. One pair of parabolas doesn't describe so long a move, so the phonons' energy, the Huang–Rhys factor and the barrier can't be trusted. This isn't the light of a transition within Co's own d or f shells, which wasn't calculated. By these energies so much of what the capture frees goes to phonons that it would hardly give light, so its peak and width are only for information. In our tests in GaN, this method's emission peaks were 0.15 to 0.9 eV too low.", "At a charge of +3, +2 and +1, where it isn't stable, the last carriers may be the band's own, which only so small a cell holds near the defect. At a charge of −1 it has moved so far that it is really an interstitial beside a vacancy. Only the nearest neighbours are listed, so longer bonds may be left out.", "The remaining notes are on the crystal's structure and ground state.", "The crystal's relaxation moved far from the starting structure.", "The crystal's relaxation began in space group Pnma with 8 atoms in the primitive cell, and ended within 0.03 Å of the higher symmetry of space group Fm-3m."]}, "run_times": {"this_property": ["Our DFT code, r²SCAN single point, 2 runs (2 atoms): 3 s (8×8×8 k-mesh) and 6 s (5×5×5 k-mesh) on 4 vCPUs (Intel Xeon).", "Our DFT code, r²SCAN single point with band energies, 3 runs (2 atoms): from 3 s (5×5×5 k-mesh, bands at 47 k-points) to 6 s (5×5×5 k-mesh, bands at 13 k-points) on 4 vCPUs, summing to 13 s.", "Our DFT code, HSE06 single point with band energies (2 atoms, 6×6×6 k-mesh, bands at 1 k-point): 8 s on 16 vCPUs (AMD EPYC).", "Our DFT code, r²SCAN DFPT Γ-point phonons, permittivity and Born charges with their ground state (2 atoms, 7×7×7 k-mesh, 11×11×11 k-mesh for the density and further k-points of its own for the field's response): 46 s on 4 vCPUs (AMD EPYC).", "Our DFT code, r²SCAN DFPT Γ-point phonons with their ground state (2 atoms, 11×11×11 k-mesh): 12 s on 4 vCPUs (AMD EPYC).", "pydefect, finite-size charge corrections, 52 runs: 2 to 3 s each on 4 vCPUs, summing to 2.3 min.", "Its runs, timed or not, include those on the perfect crystal, and any on an element, but not those behind its hull of competing phases."]}}